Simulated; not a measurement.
{"subject": "A step of wet etching: the Si–Si bond of SiH(SiH₃)₂–SiH₃, attacked in water by HOCl, as an oxidant, with 3 further water molecules", "context": "The cluster is a free molecule that stands for one site of silicon, with no lattice to hold it. The etchant is met in hypochlorite baths. Clusters and etchants are crossed systematically, so this needn't be a workable etch, and one step's rate isn't a film's etch rate.", "cluster_smiles": "[SiH3][SiH:1]([SiH3])[SiH3:2]", "etchant_smiles": "[OH:3][Cl:4]", "numbered_atoms": "1 is the centre, 2 leaves it, and 3 or an atom like it attacks, and parts from 4. Protons on N, O, S and halogens are free to move, so the names are of the starting forms.", "total_charge": 0, "method": {"search": "A learned potential (OrbMol-v2), with a correction for the solvent that we fitted to DFT, searched at random for the complexes, intermediates and saddles, with protons passing directly or by way of the other molecules. It kept only paths on which the named etchant breaks the named bond, though a water may bind the centre too, and which leave the cluster's other bonds whole. So an attack by another of the molecules, on another bond or on a capping group may be faster. Most of that search ran on a quicker network that we taught to copy the potential, which then refined the lowest. All structures are closed shells, so no path by way of radicals, or of the solid's own electrons and holes, was searched.", "structures_and_vibrations": "B3LYP-D4 in PySCF, in a C-PCM continuum of water with SMD's radii (but at least 2 Å for metals), then converged the lowest candidates, followed each saddle downhill to both its ends by relaxations in short steps, and gave the vibrations, by differences of its forces. Its basis is def2-SVP on H to F, and def2-TZVP on heavier atoms without the main groups' f functions, with diffuse functions on N, chalcogens and halogens. Every structure, vibration and energy here is from DFT or beyond. ", "energies": "Final energies are single points by PySCF, in the def2-TZVPD basis with density fitting, in SMD's continuum of water at 25 °C, with SMD18's radii for Br and I and at least 2 Å for each metal. Elements past Kr have def2's scalar-relativistic core potentials, and there is no other relativity, no spin–orbit coupling and no counterpoise correction. The second continuum is C-PCM, with 1.2 times the van der Waals radii (1.32 Å for H, and at least 2.4 Å for metals) and no surface tensions. The values in a vacuum are on the same structures. There most ions with two or more negative charges don't bind their last electrons, which only the basis holds in. CCSD(T) is a composite estimate of its basis limit in a vacuum, with ωB97M-V's solvation energy added: Hartree–Fock in quadruple zeta, MP2's correlation extrapolated from triple and quadruple zeta (both by PySCF), and Psi4's DLPNO-CCSD(T) less its local MP2 in triple zeta, with its normal cut-offs, but for a tight one on pairs and looser ones on triples. The bases are jun-cc-pV(n+d)Z for H, B to F and Al to Cl, cc-pwCVnZ for the d block, and aug-cc-pwCVnZ less its highest diffuse shell for the heavier p block, with core potentials from Cu on. The d block's outer cores and the heavier p block's d shells are correlated, and other cores are frozen. On 14 small reactions of ours, the local approximation was 0.014 eV (0.6% of their mean size) from canonical CCSD(T) on average, and at most 0.04 eV (3%), and bound every complex a little too weakly.", "charges_and_bond_orders": "Charges, Wiberg's bond orders (both in intrinsic atomic orbitals) and frontier levels are ωB97M-V's in SMD. Atoms are numbered by their lines in that point's own structure, and angles are in degrees.", "free_energies": "A free energy adds to each method's energy the zero-point and thermal terms of a rigid rotor and harmonic oscillator, with Grimme's free-rotor entropy for soft modes, at 1 mol/L. Each state is the lowest arrangement that was found for it, with no symmetry number or entropy of conformers, so values are for one bond. Changes of conformer and of hydrogen bonds, the moves of protons away from an intermediate's centre or within the reactants' and products' complexes, and a metal's uptake of water are all taken to be fast.", "barriers_and_rates": "The barrier is the largest rise in free energy along the path, from the separate reactants, their complex, or any intermediate that is reached before that rise's top. B3LYP-D4, with estimated thermal terms, judges which minima off the path are so reached. But where such a minimum seemed deep enough to raise the barrier, and its way in lay within about 30 kJ/mol of that top, ωB97M-V at 25 °C settles it for all methods. Every method's barrier is along the path that is lowest by ωB97M-V, which needn't be its own lowest. Rates are Eyring's, with no tunnelling or recrossing. The continuum is that of pure water at 25 °C at every temperature, which is a rough stand-in for a hot or concentrated bath, and its own entropy is counted in the energy. Bringing molecules together costs a gas's entropy here, so a barrier from the separate reactants probably grows too fast with temperature, by roughly 15 kJ/mol in 100 K, and these rates give no reliable activation energy."}, "known_errors": "These calculations missed their check against measurements, in every method. On 31 measured rates of molecules in water, ωB97M-V's barriers are 13 kJ/mol (17%) off on average, which is over a hundredfold in rate. It orders 49 of 53 clearly different pairs of molecules' rates rightly, but its differences are about as far off as the measured ones are large. Against 19 etch rates of Si, Ge and their compounds, each taken as one site's barrier, it's 27 kJ/mol (30%) off, and orders only 16 of 21 clear pairs rightly, so it doesn't predict selectivities. Its 22 activation energies are 30 kJ/mol (51%) too low on average. No molecule tested an oxidation, fluoride's attack on Si, or any bond of Si or Ge but Si–O, and nothing tested HfO₂, ZrO₂, a low-k film or any III–V compound but AlN. For Si–Si and Si–H bonds, ωB97M-V's barriers are 4 kJ/mol (5%) off on average against five etch rates of silicon, in baths with no oxidant. The products' complex is the lowest oxidised form that was found, which may lie further steps beyond the last saddle. The search sought only the transfer of the oxidant's O, and not of its Cl, which may be much faster. In our own tests, three new searches in place of the one, with an earlier and less thorough way of following them up, moved 102 barriers by 4 kJ/mol (6%) on average, 13 of them by over 10, and by at most 26. Converging and vibrating the structures again in a triple-zeta basis on every atom moved 21 smaller cases' barriers by 1.2 kJ/mol (1.4%) on average, and by at most 4. The forces leave out the grid's response. Adding it, on a finer grid, moved 34 structures' free energies by 0.3 kJ/mol on average (0.4% of a typical barrier), and by at most 3.", "separate_reactants": {"about": "The zero of every level is the cluster alone at 1 mol/L, and the etchant together with its waters at 1 mol/L, each in the continuum.", "cluster": {"centre": "Si2", "centre's_charge": -0.0, "centre's_neighbours": [{"atoms": "Si2–Si4", "group": "SiH₃, which leaves", "length_ang": 2.346, "bond_order": 1.0, "charge": 0.41}, {"atoms": "Si2–Si1", "group": "SiH₃", "length_ang": 2.346, "bond_order": 1.0, "charge": 0.41, "angle_from_the_leaving_atom": 110}, {"atoms": "Si2–Si3", "group": "SiH₃", "length_ang": 2.346, "bond_order": 1.0, "charge": 0.41, "angle_from_the_leaving_atom": 110}, {"atoms": "Si2–H8", "group": "H", "length_ang": 1.491, "bond_order": 0.96, "charge": -0.09, "angle_from_the_leaving_atom": 109}], "highest_filled_eV": -9.767, "lowest_empty_eV": 1.078}, "etchant_with_its_waters": {"molecules": "HOCl + 3 H₂O", "highest_filled_eV": -10.397}}, "mechanism": "oxidation in one step", "lowest_path_found": [{"point": "the reactants' complex", "molecules": "Si₄H₁₀ + HOCl + 3 H₂O", "free_energy_at_25_C_kJ_per_mol": {"ωB97M-V": 27.6, "PBE0-D3(BJ)": 30.1, "r²SCAN-D4": 30.1, "LC-ωPBE-D3(BJ)": 27.9, "CCSD(T)": 32.0, "ωB97M-V in C-PCM": 32.6}, "energy_without_thermal_terms_by_ωB97M-V_kJ_per_mol": -25.0, "centre": "Si2", "centre's_charge": -0.0, "centre's_neighbours": [{"atoms": "Si2–Si4", "group": "SiH₃, which leaves", "length_ang": 2.344, "bond_order": 1.0, "charge": 0.41}, {"atoms": "Si2–Si1", "group": "SiH₃", "length_ang": 2.351, "bond_order": 0.99, "charge": 0.42, "angle_from_the_leaving_atom": 110}, {"atoms": "Si2–Si3", "group": "SiH₃", "length_ang": 2.351, "bond_order": 1.0, "charge": 0.42, "angle_from_the_leaving_atom": 110}, {"atoms": "Si2–H13", "group": "H", "length_ang": 1.493, "bond_order": 0.96, "charge": -0.1, "angle_from_the_leaving_atom": 107}]}, {"point": "saddle 1", "what": "Between the two ends of its descents, Si2–O5 forms, Si4–O5 forms, Si2–Si4 breaks and O5–Cl6 breaks.", "unstable_mode_per_cm": "340i", "that_mode_mostly_changes": ["O5–Cl6", "Si2–O5", "Si4–O5"], "free_energy_at_25_C_kJ_per_mol": {"ωB97M-V": 107.3, "PBE0-D3(BJ)": 91.4, "r²SCAN-D4": 67.0, "LC-ωPBE-D3(BJ)": 123.7, "CCSD(T)": 112.4, "ωB97M-V in C-PCM": 119.3}, "energy_without_thermal_terms_by_ωB97M-V_kJ_per_mol": 49.7, "centre": "Si2", "centre's_charge": -0.04, "centre's_neighbours": [{"atoms": "Si2–Si4", "group": "SiH₃(O), which leaves", "length_ang": 2.43, "bond_order": 0.78, "charge": 0.61}, {"atoms": "Si2–Si1", "group": "SiH₃", "length_ang": 2.345, "bond_order": 1.0, "charge": 0.4, "angle_from_the_leaving_atom": 105}, {"atoms": "Si2–Si3", "group": "SiH₃", "length_ang": 2.345, "bond_order": 0.99, "charge": 0.4, "angle_from_the_leaving_atom": 105}, {"atoms": "Si2–O5", "group": "O(Cl)(Si)", "length_ang": 2.715, "bond_order": 0.11, "charge": -0.68, "hydrogen_bonds_accepted": 2, "angle_from_the_leaving_atom": 42}, {"atoms": "Si2–H13", "group": "H", "length_ang": 1.491, "bond_order": 0.94, "charge": -0.12, "angle_from_the_leaving_atom": 123}], "other_changing_bonds": [{"atoms": "Si4–O5", "length_ang": 1.846, "bond_order": 0.4}, {"atoms": "O5–Cl6", "length_ang": 1.858, "bond_order": 0.84}]}, {"point": "the products' complex", "molecules": "Si₄H₁₀O + Cl⁻ + H₃O⁺ + 2 H₂O", "free_energy_at_25_C_kJ_per_mol": {"ωB97M-V": -381.2, "PBE0-D3(BJ)": -365.7, "r²SCAN-D4": -376.7, "LC-ωPBE-D3(BJ)": -374.6, "CCSD(T)": -375.5, "ωB97M-V in C-PCM": -378.0}, "energy_without_thermal_terms_by_ωB97M-V_kJ_per_mol": -445.0, "centre": "Si2", "centre's_charge": 0.64, "centre's_neighbours": [{"atoms": "Si2–Si4", "group": "SiH₃(O), which leaves", "length_ang": 3.077, "bond_order": 0, "charge": 1.02}, {"atoms": "Si2–Si1", "group": "SiH₃", "length_ang": 2.349, "bond_order": 0.97, "charge": 0.38}, {"atoms": "Si2–Si3", "group": "SiH₃", "length_ang": 2.35, "bond_order": 0.97, "charge": 0.38}, {"atoms": "Si2–O5", "group": "O(Si)", "length_ang": 1.691, "bond_order": 0.68, "charge": -0.99, "hydrogen_bonds_accepted": 1}, {"atoms": "Si2–H13", "group": "H", "length_ang": 1.49, "bond_order": 0.92, "charge": -0.13}]}], "barrier": {"at_25_C_kJ_per_mol": {"ωB97M-V": 107.3, "PBE0-D3(BJ)": 91.4, "r²SCAN-D4": 67.0, "LC-ωPBE-D3(BJ)": 123.7, "CCSD(T)": 112.4, "ωB97M-V in C-PCM": 119.3}, "range_over_the_methods_kJ_per_mol": 56.7, "that_range_as_percent_of_ωB97M-V's_barrier": 53, "by_ωB97M-V_it_runs": "from the separate reactants to saddle 1", "its_parts_by_ωB97M-V_kJ_per_mol": {"energy_in_a_vacuum": 105.5, "the_continuum": -55.8, "zero_point_energy": 3.9, "thermal_enthalpy": -1.8, "minus_T_times_entropy": 55.5}, "the_same_rise_by_the_structures'_B3LYP-D4_kJ_per_mol": 97.2}, "rates": [{"celsius": 25, "barrier_by_ωB97M-V_kJ_per_mol": 107.3, "log10_of_the_rate_per_second_with_1_mol_per_L_of_etchant": {"ωB97M-V": -6.0, "PBE0-D3(BJ)": -3.2, "r²SCAN-D4": 1.1, "LC-ωPBE-D3(BJ)": -8.9, "CCSD(T)": -6.9, "ωB97M-V in C-PCM": -8.1}, "log10_of_the_dilute_rate_constant_from_the_separate_reactants_by_ωB97M-V_L_per_mol_s": -6.0}, {"celsius": 80, "barrier_by_ωB97M-V_kJ_per_mol": 117.9, "log10_of_the_rate_per_second_with_1_mol_per_L_of_etchant": {"ωB97M-V": -4.6, "PBE0-D3(BJ)": -2.2, "r²SCAN-D4": 1.4, "LC-ωPBE-D3(BJ)": -7.0, "CCSD(T)": -5.3, "ωB97M-V in C-PCM": -6.4}}], "net_reaction": {"about": "That bond's reaction with the neutral reagent, between separate molecules in the continuum with no explicit water, each at 1 mol/L but for water, which is pure. The path's own products may differ from these, as by taking up water. Against eight measured equilibria, ωB97M-V's net reactions are 28 kJ/mol (109%) too favourable for the four in which HF replaces a borate's OH, and 6 (47%) off on average for the rest.", "smiles": "OCl + [SiH3][SiH]([SiH3])[SiH3] >> Cl + [SiH3]O[SiH]([SiH3])[SiH3]", "free_energy_at_25_C_kJ_per_mol": {"ωB97M-V": -393.1, "PBE0-D3(BJ)": -368.1, "r²SCAN-D4": -383.0, "LC-ωPBE-D3(BJ)": -386.4, "CCSD(T)": -395.2, "ωB97M-V in C-PCM": -398.0}, "energy_without_thermal_terms_by_ωB97M-V_kJ_per_mol": -397.0}, "starts_in_the_search": 7900, "series": ["Si–SiH₃, with H or SiH₃ on the centre, in which what changes is the number of SiH₃ groups on the centre", "SiH–SiH₃, with SiH₃ or GeH₃ on the centre, in which what changes is the number of GeH₃ groups on the centre", "MH with three M′H₃ groups, one of which leaves, in which what changes is the elements M and M′", "SiH–SiH₃, with SiH₃ or OSiH₃ on the centre, in which what changes is the number of OSiH₃ groups on the centre", "SiH(SiH₃)₂–SiH₃ with each etchant"], "structures_ang": {"the separate cluster": ["Si -0.854 -2.035 -0.219", "Si -0.554 0.232 0.304", "Si -0.176 1.452 -1.663", "Si 1.281 0.477 1.745", "H 0.366 -2.557 -0.890", "H -1.093 -2.835 1.012", "H -2.010 -2.222 -1.136", "H -1.780 0.748 0.977", "H 1.048 0.942 -2.337", "H 0.017 2.896 -1.365", "H -1.322 1.314 -2.602", "H 1.491 1.907 2.096", "H 1.077 -0.292 3.001", "H 2.510 -0.028 1.078"], "the reactants' complex": ["Si -1.076 -1.494 -2.317", "Si -2.199 -0.027 -0.864", "Si -1.607 2.221 -1.212", "Si -1.809 -0.629 1.368", "O 1.102 0.394 -0.832", "Cl 2.145 0.960 -2.054", "O 2.067 -1.942 0.455", "O 2.487 -0.394 2.696", "O 1.689 1.760 1.258", "H -0.361 -0.758 -3.391", "H -2.059 -2.406 -2.966", "H -0.097 -2.338 -1.585", "H -3.665 -0.163 -1.111", "H -2.836 3.057 -1.301", "H -0.846 2.397 -2.476", "H -0.790 2.745 -0.088", "H -2.189 -2.048 1.606", "H -2.608 0.225 2.290", "H -0.376 -0.466 1.710", "H 1.314 0.981 -0.016", "H 1.349 -2.588 0.540", "H 1.687 -1.222 -0.093", "H 2.377 -1.037 1.952", "H 3.434 -0.401 2.903", "H 0.882 2.132 1.647", "H 1.985 1.043 1.881"], "saddle 1": ["Si -1.714 2.456 -0.461", "Si -0.834 0.309 -0.792", "Si -1.796 -0.649 -2.705", "Si -1.685 -0.993 1.075", "O 0.136 -0.996 1.383", "Cl 0.747 -1.897 2.888", "O 1.706 1.205 1.842", "O 3.478 0.238 0.357", "O 2.213 -1.859 -0.185", "H -1.612 3.303 -1.683", "H -3.148 2.385 -0.073", "H -0.974 3.149 0.630", "H 0.620 0.486 -1.072", "H -1.443 0.119 -3.931", "H -3.278 -0.678 -2.594", "H -1.323 -2.048 -2.897", "H -2.005 -0.401 2.409", "H -1.792 -2.483 1.048", "H -3.059 -0.706 0.432", "H 3.014 -0.669 0.082", "H 1.012 0.510 1.707", "H 1.326 2.037 1.515", "H 4.274 0.028 0.877", "H 2.784 0.718 0.992", "H 1.366 -1.638 0.282", "H 1.988 -1.927 -1.127"], "the products' complex": ["Si 0.863 -2.864 -1.017", "Si 0.544 -0.665 -1.780", "Si -1.698 0.030 -1.679", "Si 2.925 1.162 -1.101", "O 1.479 0.371 -0.825", "Cl -3.483 0.583 2.826", "O 0.457 0.858 1.617", "O -1.492 2.462 1.409", "O -0.919 -1.087 2.466", "H 2.310 -3.207 -1.007", "H 0.327 -3.006 0.362", "H 0.143 -3.810 -1.911", "H 1.049 -0.539 -3.175", "H -1.812 1.473 -2.017", "H -2.478 -0.766 -2.664", "H -2.255 -0.199 -0.323", "H 3.239 1.907 0.135", "H 3.979 0.165 -1.400", "H 2.766 2.085 -2.249", "H 0.845 0.670 0.719", "H -0.286 1.578 1.505", "H -0.049 0.005 1.942", "H -1.393 3.269 1.939", "H -2.203 1.932 1.863", "H -1.054 -1.764 1.783", "H -1.803 -0.643 2.582"]}, "run_times": ["search by a learned potential (OrbMol-v2) plus a model of solvation (26 atoms): 681 s on 32 vCPUs (Intel Xeon).", "convergence of saddles, with the descents to their ends, by B3LYP-D4 in C-PCM water, in PySCF (26 atoms): 969 s on 8 vCPUs (AMD EPYC).", "relaxation of the lowest candidates by B3LYP-D4 in C-PCM water, in PySCF, 2 runs (26 atoms): 440 to 501 s each on 8 vCPUs (AMD EPYC).", "vibrations by B3LYP-D4 in C-PCM water, in PySCF, 5 runs (14 to 26 atoms): 98 to 860 s each on 16 vCPUs (AMD EPYC, Intel Xeon).", "search by a learned potential (OrbMol-v2) plus a model of solvation, 3 runs (12 to 15 atoms): 27 to 254 s each on 16 vCPUs (AMD EPYC).", "relaxation of the lowest candidates by B3LYP-D4 in C-PCM water, in PySCF, 5 runs (2 to 15 atoms): 16 to 197 s each on 4 vCPUs (AMD EPYC).", "vibrations by B3LYP-D4 in C-PCM water, in PySCF, 3 runs (2 to 12 atoms): 7 to 210 s each on 4 vCPUs (AMD EPYC).", "search by a learned potential (OrbMol-v2) plus a model of solvation, 2 runs (2 to 3 atoms): 9 to 51 s each on 4 vCPUs (AMD EPYC).", "def2-TZVPD single points in PySCF, in four functionals in SMD water, and in ωB97M-V also in C-PCM and a vacuum, 8 runs (2 to 26 atoms): 9 to 981 s each on 4 vCPUs (AMD EPYC)."]}